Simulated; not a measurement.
{"formula": "Hf2NiAl3", "space_group": "P6_3/mmc", "property": "orbital make-up of the electronic states", "method": {"name": "r²SCAN, with Löwdin's projections of the states", "program": "our DFT code", "known_error": "In our tests on 61 crystals, our DFT code and VASP agreed within 0.05 eV on a centre and 1 point on a share nine times in ten, but another choice of orbitals often changes a share by 10 to 60% of itself, and typically moves a centre by 0.1 eV, or by 0.3 for an early metal's d and 0.7 for a metal's p."}, "notes": ["Our DFT code projects the states on free atoms' orbitals, made orthogonal by Löwdin's method, and our own script averages over energy, so counts and shares are approximate.", "The values leave out spin–orbit coupling."], "caution": "The crystal's structure or ground state is in some doubt; see the notes after the results.", "values": {"filled_shells": null, "shares_at_the_fermi_level_percent": null}, "structure": {"cell": {"a": 5.227, "c": 8.161}, "sites": [["Hf", "4f", "1/3", "2/3", 0.0637], ["Ni", "2a", 0, 0, 0], ["Al", "6h", 0.8333, 0.6666, 0.25]], "relaxed_in": "r²SCAN", "starting_structure": "a calculated one from the Alexandria database"}, "ground_state": {"method": "r²SCAN", "program": "our DFT code", "energy_above_hull_meV_per_atom": 18, "magnetic_order": "ferromagnetic", "kind_of_order_is_decided_in_this_method": false}, "notes_on_the_results": {"notes": ["A run for this analysis departs from the ground state's: a moment differs by 0.44 μB. So one of the two isn't converged, or they are in different states. For that reason its figures, which follow, don't count as the crystal's values. Filled states per atom, of the shells that this analysis covers, with their centre, and in brackets their mean energies around the 10% and the 90% mark: Hf 5d, 3.1 electrons at −1.85 eV (−5.20 to −0.18); Ni 3d, 8.8 electrons at −2.07 eV (−3.12 to −0.87); Al 3p, 2.4 electrons at −3.45 eV (−7.29 to −0.85). Energies are from the Fermi level, and states are counted down to −12 eV, or −17 for Hf 5d and Al 3p. A shell may have gaps between its marks, and a little weight in a distant band can pull either one far out.", "A run for this analysis departs from the ground state's: a moment differs by 0.44 μB. So one of the two isn't converged, or they are in different states. For that reason its figures, which follow, don't count as the crystal's values. States at the Fermi level, per eV and per atom of each element: Hf 5d 1.308, Ni 3d 0.551 and Al 3p 0.174. So the states there are 65% Hf 5d, 14% Ni 3d, 13% Al 3p and 8% in other orbitals. All the states, of both spins, per eV and atom: 0.666 at the Fermi level. Below it they average 0.931 over 0.3 eV and 0.731 over 1.5 eV, and above it 0.705 and 0.415. Within 1.5 eV of the Fermi level, and averaged over about 0.1 eV, that density is highest (0.97) at −0.15 eV, and stays above half of that from −0.72 to +0.42 eV. It is lowest (0.17) at +1.10 eV.", "The remaining notes are on the crystal's structure and ground state.", "Another structure of this formula, one from the Materials Project in space group R-3m, lies 7 meV per atom below the crystal.", "The magnetic order is undecided, since the lowest states are too close to rank with confidence. DFT often gives a metal weak moments that the real one lacks, so this one's may not be real."]}, "run_times": {"this_property": ["Our DFT code, r²SCAN single point with density of states, 4 runs (12 atoms, 1,800-point k-mesh for the density of states, spin-polarised): from 29 s (320 k-points) to 2.3 min (1,008 k-points) on 16 vCPUs, summing to 4.5 min."]}}